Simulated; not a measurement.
{"pair": "Cs–Cs", "atomic_numbers": [55, 55], "series": ["Short-range repulsion between Cs and another atom", "Short-range repulsion between two atoms of one element"], "about": "The energy of two neutral atoms as they're pushed together, over that of the separate atoms in the same method. It sets how an ion scatters and slows in plasma etching, sputtering and implantation. Each value is that of the lowest electronic state found with the nuclei at rest. A real collision can be too fast to stay in that state, and can eject electrons, and in a solid the neighbours change the last few eV.", "method": "All-electron calculations in PySCF, spin-unrestricted, with scalar relativity (spin-free X2C), Gaussian nuclei, density fitting and no spin–orbit coupling. The basis is Dyall's uncontracted all-electron triple-zeta one, to which we added even-tempered diffuse functions, and d and f functions in its gaps. It has no counterpoise correction. Of the functionals, r²SCAN is the main one, and only ωB97M-V has a term for dispersion.", "search": "At each distance r²SCAN searched the spins and the numbers of filled σ, π, δ and φ orbitals, in the like double-zeta basis, with real orbitals and the symmetry C2v. It moved one electron at a time, tried the neighbouring distances' configurations and orbitals, and tried opposite spins on the two atoms. The other methods ranked up to twelve of its configurations within 2 eV of its lowest, in that basis. Its own lowest few and each of theirs were then run in the triple-zeta basis, where each method gives its lowest. They all start from r²SCAN's orbitals, so they can miss a state that it puts higher or lacks, as where Hartree–Fock would part the two spins further, or slide into another of the same symmetry. No solution's stability was tested, so one may be a saddle point, and too high. For each free atom, up to eight within 2 eV were run in every method. A d-block atom was also run from every high-spin filling of its s and d orbitals, and of their hybrids. Under about 100 eV, Hartree–Fock then made a like search of its own for the pair, and gives the lower of its two results. MP2 and CCSD(T) weren't run on that search's states.", "correlated_methods": "CCSD(T) is unrestricted MP2 in the triple-zeta basis, plus the difference between CCSD(T) and MP2 in the double-zeta one, without its highest empty orbitals. For the pair it's the lowest over the configurations that are lowest in r²SCAN, ωB97M-V or MP2. A run with an amplitude over 0.6 has broken down, and isn't counted, for the pair or for an atom. CCSD(T) also needs the same Hartree–Fock determinant in both bases. So under 100 eV it isn't given where a jump in the difference between their MP2 correlation energies suggests otherwise, as at about 0.2% of points. MP2 and CCSD(T) correlate the outer 18 of the 110 electrons, and are given only at distances where a gap still lies between those and the rest. In MP2 tests of four heavy pairs that freeze shallow shells, that raised the repulsion by up to 4% at 20 to 110 eV, and by up to 16% at a few eV.", "formulas": "ZBL, Kr–C and Molière aren't calculations of this pair. They're the general screened Coulomb formulas that simulators of sputtering and implantation use, with the last two on Firsov's screening length, as in SDTrimSP's manual (Mutzke et al., report IPP 2019-02).", "numerical_checks": "A sample of 89 pairs was searched again, about twice as widely. Atoms with open d shells are the hardest to search, and there is one such atom in 39 of those pairs, and two in 14. Of the sample's 1845 distances, the second search was over 0.05 eV lower at 5 (at worst by 0.08 eV, for Mg–La at 2.2 Å, or 4% of its energy of 2.11 eV), and the first at 4 (at worst by 0.12 eV, for Br–Zr at 2 Å, or 7.1% of its energy of -1.67 eV). At 24 test geometries of 12 pairs, a much finer grid, exact integrals on the same density, and dropping fewer nearly dependent functions each moved r²SCAN's repulsion by at most 0.004 eV, and at most 0.7%.", "lab_check": "This sort of pair hasn't been checked against measurements, which we have only for pairs of noble gases. Pairs of noble gases missed our check against 26 curves of 14 pairs, which were fitted to the scattering of fast beams between 1954 and 1974, and mostly come from one review (Leonas, Sov. Phys. Usp. 15, 266 (1973)). At the middles of those curves, from 0.4 to 78 eV, r²SCAN's closest approach is off by a mean 5.4% (the mark was 5%, the signed mean is +3.7% and the worst 13%), CCSD(T)'s by 5.4% and the ZBL formula's by 9.7%. In its changes between pairs, of a mean 0.61 Å, r²SCAN is off by 21% (the mark was a third), with the right sign in 219 of the 222 over 0.1 Å.", "free_atoms_in_r²SCAN": {"Cs": {"spin": 1, "highest_filled_level_eV": -2.32}}, "energies_eV": [{"distance_Å": 0.35, "r²SCAN": 10642.8, "LDA": 10612.5, "PBE0": 10638.4, "ωB97M-V": 10644.7, "Hartree–Fock": 10671.8, "ZBL": 11167.9, "Kr–C": 10127.7, "Molière": 11564.4}, {"distance_Å": 0.4, "r²SCAN": 7373.2, "LDA": 7345.6, "PBE0": 7369.1, "ωB97M-V": 7375.2, "Hartree–Fock": 7401.8, "ZBL": 7677.9, "Kr–C": 6901.3, "Molière": 8243.5}, {"distance_Å": 0.45, "r²SCAN": 5277.4, "LDA": 5254.6, "PBE0": 5275.1, "ωB97M-V": 5280.3, "Hartree–Fock": 5305.6, "ZBL": 5428.5, "Kr–C": 4830.5, "Molière": 6000.0}, {"distance_Å": 0.5, "r²SCAN": 3842.0, "LDA": 3822.2, "PBE0": 3840.7, "ωB97M-V": 3845.6, "Hartree–Fock": 3871.3, "ZBL": 3926.1, "Kr–C": 3456.9, "Molière": 4434.4}, {"distance_Å": 0.6, "r²SCAN": 2113.4, "LDA": 2098.0, "PBE0": 2114.1, "ωB97M-V": 2118.1, "Hartree–Fock": 2143.3, "ZBL": 2164.6, "Kr–C": 1866.4, "Molière": 2502.4}, {"distance_Å": 0.7, "r²SCAN": 1291.7, "LDA": 1278.9, "PBE0": 1292.7, "ωB97M-V": 1296.1, "Hartree–Fock": 1320.4, "ZBL": 1258.0, "Kr–C": 1062.6, "Molière": 1455.7}, {"distance_Å": 0.8, "r²SCAN": 825.5, "LDA": 816.0, "PBE0": 826.0, "ωB97M-V": 829.0, "Hartree–Fock": 846.8, "ZBL": 760.5, "Kr–C": 628.5, "Molière": 865.1}, {"distance_Å": 0.9, "r²SCAN": 539.0, "LDA": 531.2, "PBE0": 539.2, "ωB97M-V": 541.4, "Hartree–Fock": 555.8, "MP2": 549.7, "CCSD(T)": 550.4, "ZBL": 474.4, "Kr–C": 382.1, "Molière": 522.4}, {"distance_Å": 1.0, "r²SCAN": 361.6, "LDA": 355.4, "PBE0": 361.9, "ωB97M-V": 363.5, "Hartree–Fock": 375.6, "MP2": 370.0, "CCSD(T)": 370.6, "ZBL": 303.8, "Kr–C": 237.1, "Molière": 319.4}, {"distance_Å": 1.1, "r²SCAN": 251.9, "LDA": 246.8, "PBE0": 252.1, "ωB97M-V": 253.1, "Hartree–Fock": 263.2, "MP2": 258.1, "CCSD(T)": 258.6, "ZBL": 199.0, "Kr–C": 149.3, "Molière": 197.3}, {"distance_Å": 1.2, "r²SCAN": 180.7, "LDA": 176.3, "PBE0": 180.7, "ωB97M-V": 181.6, "Hartree–Fock": 189.9, "MP2": 185.4, "CCSD(T)": 185.8, "ZBL": 133.2, "Kr–C": 95.12, "Molière": 122.9}, {"distance_Å": 1.3, "r²SCAN": 132.2, "LDA": 128.4, "PBE0": 132.0, "ωB97M-V": 132.9, "Hartree–Fock": 139.8, "MP2": 135.8, "CCSD(T)": 136.2, "ZBL": 90.75, "Kr–C": 61.15, "Molière": 77.05}, {"distance_Å": 1.4, "r²SCAN": 97.73, "LDA": 94.62, "PBE0": 97.65, "ωB97M-V": 98.75, "Hartree–Fock": 104.0, "MP2": 100.7, "CCSD(T)": 101.1, "ZBL": 62.92, "Kr–C": 39.6, "Molière": 48.61}, {"distance_Å": 1.5, "r²SCAN": 72.39, "LDA": 69.95, "PBE0": 72.42, "ωB97M-V": 73.7, "Hartree–Fock": 77.98, "MP2": 74.95, "CCSD(T)": 75.31, "ZBL": 44.3, "Kr–C": 25.79, "Molière": 30.82}, {"distance_Å": 1.6, "r²SCAN": 54.12, "LDA": 52.13, "PBE0": 54.18, "ωB97M-V": 55.34, "Hartree–Fock": 59.05, "MP2": 56.3, "CCSD(T)": 56.59, "ZBL": 31.63, "Kr–C": 16.89, "Molière": 19.63}, {"distance_Å": 1.8, "r²SCAN": 29.83, "LDA": 27.65, "PBE0": 29.49, "ωB97M-V": 29.87, "Hartree–Fock": 33.63, "MP2": 30.56, "CCSD(T)": 30.84, "ZBL": 16.71, "Kr–C": 7.326, "Molière": 8.054}, {"distance_Å": 2.0, "r²SCAN": 16.41, "LDA": 14.79, "PBE0": 16.16, "ωB97M-V": 16.36, "Hartree–Fock": 19.32, "MP2": 16.86, "CCSD(T)": 17.09, "ZBL": 9.178, "Kr–C": 3.22, "Molière": 3.346}, {"distance_Å": 2.2, "r²SCAN": 9.126, "LDA": 7.892, "PBE0": 8.943, "ωB97M-V": 8.995, "Hartree–Fock": 11.35, "MP2": 9.382, "CCSD(T)": 9.543, "ZBL": 5.191, "Kr–C": 1.43, "Molière": 1.404}, {"distance_Å": 2.4, "r²SCAN": 5.115, "LDA": 4.162, "PBE0": 4.978, "ωB97M-V": 4.928, "Hartree–Fock": 6.81, "MP2": 5.238, "CCSD(T)": 5.335, "ZBL": 3.001, "Kr–C": 0.64, "Molière": 0.594}, {"distance_Å": 2.6, "r²SCAN": 2.908, "LDA": 2.155, "PBE0": 2.799, "ωB97M-V": 2.68, "Hartree–Fock": 4.214, "MP2": 2.933, "CCSD(T)": 2.977, "ZBL": 1.764, "Kr–C": 0.289, "Molière": 0.253}, {"distance_Å": 2.8, "r²SCAN": 1.695, "LDA": 1.076, "PBE0": 1.596, "ωB97M-V": 1.436, "Hartree–Fock": 2.721, "MP2": 1.648, "CCSD(T)": 1.652, "ZBL": 1.05, "Kr–C": 0.131, "Molière": 0.108}, {"distance_Å": 3.0, "r²SCAN": 1.014, "LDA": 0.478, "PBE0": 0.914, "ωB97M-V": 0.732, "Hartree–Fock": 1.816, "MP2": 0.92, "CCSD(T)": 0.895, "ZBL": 0.63, "Kr–C": 0.06, "Molière": 0.047}, {"distance_Å": 3.25, "r²SCAN": 0.529, "LDA": 0.05, "PBE0": 0.419, "ωB97M-V": 0.229, "Hartree–Fock": 1.162, "MP2": 0.409, "CCSD(T)": 0.362, "ZBL": 0.337, "Kr–C": 0.023, "Molière": 0.016}, {"distance_Å": 3.5, "r²SCAN": 0.233, "LDA": -0.216, "PBE0": 0.107, "ωB97M-V": -0.081, "Hartree–Fock": 0.777, "MP2": 0.286, "CCSD(T)": 0.103, "ZBL": 0.181, "Kr–C": 0.009, "Molière": 0.006}, {"distance_Å": 3.75, "r²SCAN": 0.031, "LDA": -0.392, "PBE0": -0.108, "ωB97M-V": -0.295, "Hartree–Fock": 0.527, "MP2": 0.081, "CCSD(T)": -0.097, "ZBL": 0.098, "Kr–C": 0.003, "Molière": 0.002}, {"distance_Å": 4.0, "r²SCAN": -0.11, "LDA": -0.504, "PBE0": -0.257, "ωB97M-V": -0.441, "Hartree–Fock": 0.35, "MP2": -0.061, "CCSD(T)": -0.229, "ZBL": 0.054, "Kr–C": 0.001, "Molière": 0.001}], "closest_approach": {"about": "The turning point of a head-on collision with that energy in the centre-of-mass frame, by interpolating each method's energies.", "values": [{"energy_eV": 1, "distance_Å": {"r²SCAN": 3.005, "LDA": 2.82, "PBE0": 2.968, "ωB97M-V": 2.911, "Hartree–Fock": 3.341, "MP2": 2.972, "CCSD(T)": 2.965, "ZBL": 2.819, "Kr–C": 2.289, "Molière": 2.279}, "formulas'_errors_in_%_of_r²SCAN's_distance": {"ZBL": -6.2, "Kr–C": -23.8, "Molière": -24.2}, "of_the_methods_but_Hartree–Fock": {"spread_in_%_of_r²SCAN's_distance": 6.2, "against_ZBL": "all stop the atoms farther apart"}}, {"energy_eV": 3, "distance_Å": {"r²SCAN": 2.589, "LDA": 2.5, "PBE0": 2.575, "ωB97M-V": 2.563, "Hartree–Fock": 2.754, "MP2": 2.592, "CCSD(T)": 2.597, "ZBL": 2.4, "Kr–C": 2.017, "Molière": 2.025}, "formulas'_errors_in_%_of_r²SCAN's_distance": {"ZBL": -7.3, "Kr–C": -22.1, "Molière": -21.8}, "of_the_methods_but_Hartree–Fock": {"spread_in_%_of_r²SCAN's_distance": 3.7, "against_ZBL": "all stop the atoms farther apart"}}, {"energy_eV": 10, "distance_Å": {"r²SCAN": 2.169, "LDA": 2.125, "PBE0": 2.162, "ωB97M-V": 2.165, "Hartree–Fock": 2.249, "MP2": 2.178, "CCSD(T)": 2.184, "ZBL": 1.971, "Kr–C": 1.725, "Molière": 1.751}, "formulas'_errors_in_%_of_r²SCAN's_distance": {"ZBL": -9.1, "Kr–C": -20.5, "Molière": -19.2}, "of_the_methods_but_Hartree–Fock": {"spread_in_%_of_r²SCAN's_distance": 2.7, "against_ZBL": "all stop the atoms farther apart"}}, {"energy_eV": 30, "distance_Å": {"r²SCAN": 1.798, "LDA": 1.774, "PBE0": 1.794, "ωB97M-V": 1.799, "Hartree–Fock": 1.841, "MP2": 1.806, "CCSD(T)": 1.809, "ZBL": 1.616, "Kr–C": 1.465, "Molière": 1.506}, "formulas'_errors_in_%_of_r²SCAN's_distance": {"ZBL": -10.1, "Kr–C": -18.5, "Molière": -16.2}, "of_the_methods_but_Hartree–Fock": {"spread_in_%_of_r²SCAN's_distance": 2.0, "against_ZBL": "all stop the atoms farther apart"}}, {"energy_eV": 100, "distance_Å": {"r²SCAN": 1.392, "LDA": 1.382, "PBE0": 1.392, "ωB97M-V": 1.396, "Hartree–Fock": 1.414, "MP2": 1.403, "CCSD(T)": 1.404, "ZBL": 1.274, "Kr–C": 1.189, "Molière": 1.244}, "formulas'_errors_in_%_of_r²SCAN's_distance": {"ZBL": -8.5, "Kr–C": -14.6, "Molière": -10.7}, "of_the_methods_but_Hartree–Fock": {"spread_in_%_of_r²SCAN's_distance": 1.6, "against_ZBL": "all stop the atoms farther apart"}}, {"energy_eV": 300, "distance_Å": {"r²SCAN": 1.051, "LDA": 1.045, "PBE0": 1.051, "ωB97M-V": 1.052, "Hartree–Fock": 1.062, "MP2": 1.057, "CCSD(T)": 1.058, "ZBL": 1.003, "Kr–C": 0.95, "Molière": 1.013}, "formulas'_errors_in_%_of_r²SCAN's_distance": {"ZBL": -4.5, "Kr–C": -9.5, "Molière": -3.6}, "of_the_methods_but_Hartree–Fock": {"spread_in_%_of_r²SCAN's_distance": 1.2, "against_ZBL": "all stop the atoms farther apart"}}, {"energy_eV": 1000, "distance_Å": {"r²SCAN": 0.756, "LDA": 0.754, "PBE0": 0.756, "ωB97M-V": 0.757, "Hartree–Fock": 0.762, "ZBL": 0.745, "Kr–C": 0.711, "Molière": 0.772}, "formulas'_errors_in_%_of_r²SCAN's_distance": {"ZBL": -1.5, "Kr–C": -6.0, "Molière": 2.0}, "of_the_methods_but_Hartree–Fock": {"spread_in_%_of_r²SCAN's_distance": 0.4, "against_ZBL": "all stop the atoms farther apart"}}, {"energy_eV": 3000, "distance_Å": {"r²SCAN": 0.54, "LDA": 0.539, "PBE0": 0.54, "ωB97M-V": 0.54, "Hartree–Fock": 0.541, "ZBL": 0.544, "Kr–C": 0.522, "Molière": 0.568}, "formulas'_errors_in_%_of_r²SCAN's_distance": {"ZBL": 0.8, "Kr–C": -3.3, "Molière": 5.2}, "of_the_methods_but_Hartree–Fock": {"spread_in_%_of_r²SCAN's_distance": 0.2, "against_ZBL": "all stop the atoms closer together"}}]}, "momentum_transfer_cross_section": {"about": "The classical scattering integral of 1 − cos θ over the impact area, at that energy in the centre-of-mass frame, by our own quadrature. A calculated curve counts only where it's positive, so the pair's attraction is left out. The nuclear stopping is the energy that the moving atom loses to one at rest, integrated over the impact area, and so is that area times half its loss in a head-on collision. It's for the elements' mean masses, and leaves out electronic stopping.", "values": [{"energy_eV": 100, "area_Å²": {"r²SCAN": 7.18, "LDA": 7.08, "PBE0": 7.19, "ωB97M-V": 7.25, "Hartree–Fock": 7.43, "MP2": 7.3, "CCSD(T)": 7.32, "ZBL": 5.87, "Kr–C": 5.03, "Molière": 5.44}, "formulas'_errors_in_%_of_r²SCAN's_area": {"ZBL": -18.3, "Kr–C": -30.0, "Molière": -24.3}, "nuclear_stopping": {"Cs on Cs": {"energy_in_the_laboratory_eV": 200, "eV_Å²": {"r²SCAN": 718.0, "ZBL": 587.0}}}}, {"energy_eV": 300, "area_Å²": {"r²SCAN": 4.23, "LDA": 4.18, "PBE0": 4.23, "ωB97M-V": 4.24, "Hartree–Fock": 4.33, "MP2": 4.28, "CCSD(T)": 4.29, "ZBL": 3.7, "Kr–C": 3.3, "Molière": 3.7}, "formulas'_errors_in_%_of_r²SCAN's_area": {"ZBL": -12.4, "Kr–C": -21.9, "Molière": -12.5}, "nuclear_stopping": {"Cs on Cs": {"energy_in_the_laboratory_eV": 600, "eV_Å²": {"r²SCAN": 1270.0, "ZBL": 1110.0}}}}, {"energy_eV": 1000, "area_Å²": {"r²SCAN": 2.22, "LDA": 2.21, "PBE0": 2.22, "ωB97M-V": 2.23, "Hartree–Fock": 2.26, "ZBL": 2.1, "Kr–C": 1.91, "Molière": 2.23}, "formulas'_errors_in_%_of_r²SCAN's_area": {"ZBL": -5.4, "Kr–C": -13.9, "Molière": 0.3}, "nuclear_stopping": {"Cs on Cs": {"energy_in_the_laboratory_eV": 2000, "eV_Å²": {"r²SCAN": 2220.0, "ZBL": 2100.0}}}}, {"energy_eV": 3000, "area_Å²": {"r²SCAN": 1.16, "LDA": 1.15, "PBE0": 1.16, "ωB97M-V": 1.16, "Hartree–Fock": 1.17, "ZBL": 1.16, "Kr–C": 1.07, "Molière": 1.27}, "formulas'_errors_in_%_of_r²SCAN's_area": {"ZBL": 0.5, "Kr–C": -7.7, "Molière": 9.5}, "nuclear_stopping": {"Cs on Cs": {"energy_in_the_laboratory_eV": 6000, "eV_Å²": {"r²SCAN": 3480.0, "ZBL": 3490.0}}}}]}, "electronic_states": {"about": "In r²SCAN. The screening is the energy as a share of the bare nuclei's repulsion. The spin is the excess of electrons with one spin over those with the other, or 2S. Where S² is well over S(S + 1), the determinant mixes several spin states, and its spin needn't be the true ground state's. Other methods' spins are given where their lowest configuration's differs. A dipole is positive if the second atom's end is. The next configuration's energy is over the lowest's, and is given only where one that was run lies within 1 eV. It has to differ in its numbers of σ, π, δ or φ electrons, or of doubly filled orbitals.", "values": [{"distance_Å": 0.35, "screening": 0.0855, "electrons": "38 σ, 48 π, 20 δ, 4 φ", "spin": 0, "S²": 0.0, "highest_filled_level_eV": -4.63, "spin_in_other_methods": {"Hartree–Fock": 2}, "next_configuration_eV": 0.03, "starts_tried": 11}, {"distance_Å": 0.4, "screening": 0.0677, "electrons": "38 σ, 48 π, 20 δ, 4 φ", "spin": 0, "S²": 0.0, "highest_filled_level_eV": -4.29, "starts_tried": 8}, {"distance_Å": 0.45, "screening": 0.0545, "electrons": "38 σ, 48 π, 20 δ, 4 φ", "spin": 0, "S²": 0.0, "highest_filled_level_eV": -5.77, "starts_tried": 9}, {"distance_Å": 0.5, "screening": 0.0441, "electrons": "39 σ, 47 π, 20 δ, 4 φ", "spin": 2, "S²": 2.0, "highest_filled_level_eV": -8.15, "next_configuration_eV": 0.93, "starts_tried": 17}, {"distance_Å": 0.6, "screening": 0.0291, "electrons": "40 σ, 47 π, 20 δ, 3 φ", "spin": 2, "S²": 2.0, "highest_filled_level_eV": -5.57, "next_configuration_eV": 0.15, "starts_tried": 19}, {"distance_Å": 0.7, "screening": 0.0208, "electrons": "41 σ, 48 π, 20 δ, 1 φ", "spin": 2, "S²": 2.0, "highest_filled_level_eV": -4.41, "spin_in_other_methods": {"Hartree–Fock": 0}, "starts_tried": 23}, {"distance_Å": 0.8, "screening": 0.0152, "electrons": "43 σ, 48 π, 19 δ", "spin": 6, "S²": 12.02, "highest_filled_level_eV": -4.28, "next_configuration_eV": 0.79, "starts_tried": 28}, {"distance_Å": 0.9, "screening": 0.0111, "electrons": "43 σ, 49 π, 18 δ", "spin": 4, "S²": 6.01, "highest_filled_level_eV": -3.55, "spin_in_other_methods": {"MP2": 2, "CCSD(T)": 2}, "next_configuration_eV": 0.35, "starts_tried": 26}, {"distance_Å": 1.0, "screening": 0.0083, "electrons": "43 σ, 48 π, 19 δ", "spin": 2, "S²": 2.02, "highest_filled_level_eV": -2.94, "next_configuration_eV": 0.68, "starts_tried": 20}, {"distance_Å": 1.1, "screening": 0.00636, "electrons": "42 σ, 48 π, 20 δ", "spin": 0, "S²": 0.0, "highest_filled_level_eV": -2.01, "spin_in_other_methods": {"Hartree–Fock": 2}, "next_configuration_eV": 0.23, "starts_tried": 17}, {"distance_Å": 1.2, "screening": 0.00498, "electrons": "42 σ, 48 π, 20 δ", "spin": 0, "S²": 0.0, "highest_filled_level_eV": -1.94, "spin_in_other_methods": {"Hartree–Fock": 2}, "next_configuration_eV": 0.46, "starts_tried": 16}, {"distance_Å": 1.3, "screening": 0.00395, "electrons": "42 σ, 48 π, 20 δ", "spin": 0, "S²": 0.0, "highest_filled_level_eV": -1.81, "spin_in_other_methods": {"Hartree–Fock": 2}, "next_configuration_eV": 0.15, "starts_tried": 18}, {"distance_Å": 1.4, "screening": 0.00314, "electrons": "43 σ, 48 π, 19 δ", "spin": 2, "S²": 2.01, "highest_filled_level_eV": -2.5, "spin_in_other_methods": {"Hartree–Fock": 4}, "next_configuration_eV": 0.32, "starts_tried": 21}, {"distance_Å": 1.5, "screening": 0.00249, "electrons": "44 σ, 48 π, 18 δ", "spin": 4, "S²": 6.01, "highest_filled_level_eV": -2.84, "next_configuration_eV": 0.72, "starts_tried": 18}, {"distance_Å": 1.6, "screening": 0.00199, "electrons": "44 σ, 48 π, 18 δ", "spin": 4, "S²": 6.01, "highest_filled_level_eV": -2.86, "next_configuration_eV": 0.5, "starts_tried": 22}, {"distance_Å": 1.8, "screening": 0.00123, "electrons": "46 σ, 48 π, 16 δ", "spin": 0, "S²": 0.0, "highest_filled_level_eV": -3.01, "next_configuration_eV": 0.21, "starts_tried": 13}, {"distance_Å": 2.0, "screening": 0.000753, "electrons": "46 σ, 48 π, 16 δ", "spin": 0, "S²": 0.0, "highest_filled_level_eV": -2.72, "starts_tried": 13}, {"distance_Å": 2.2, "screening": 0.000461, "electrons": "46 σ, 48 π, 16 δ", "spin": 0, "S²": 0.0, "highest_filled_level_eV": -2.56, "starts_tried": 12}, {"distance_Å": 2.4, "screening": 0.000282, "electrons": "46 σ, 48 π, 16 δ", "spin": 0, "S²": 0.0, "highest_filled_level_eV": -2.48, "starts_tried": 12}, {"distance_Å": 2.6, "screening": 0.000174, "electrons": "46 σ, 48 π, 16 δ", "spin": 0, "S²": 0.0, "highest_filled_level_eV": -2.44, "next_configuration_eV": 0.8, "starts_tried": 12}, {"distance_Å": 2.8, "screening": 0.000109, "electrons": "46 σ, 48 π, 16 δ", "spin": 0, "S²": 0.0, "highest_filled_level_eV": -2.44, "next_configuration_eV": 0.61, "starts_tried": 12}, {"distance_Å": 3.0, "screening": 6.98e-05, "electrons": "46 σ, 48 π, 16 δ", "spin": 0, "S²": 0.0, "highest_filled_level_eV": -2.44, "next_configuration_eV": 0.5, "starts_tried": 12}, {"distance_Å": 3.25, "screening": 3.95e-05, "electrons": "46 σ, 48 π, 16 δ", "spin": 0, "S²": 0.07, "highest_filled_level_eV": -2.46, "next_configuration_eV": 0.45, "starts_tried": 12}, {"distance_Å": 3.5, "screening": 1.87e-05, "electrons": "46 σ, 48 π, 16 δ", "spin": 0, "S²": 0.17, "highest_filled_level_eV": -2.47, "next_configuration_eV": 0.46, "starts_tried": 12}, {"distance_Å": 3.75, "screening": 2.69e-06, "electrons": "46 σ, 48 π, 16 δ", "spin": 0, "S²": 0.17, "highest_filled_level_eV": -2.43, "next_configuration_eV": 0.5, "starts_tried": 12}, {"distance_Å": 4.0, "screening": -1.01e-05, "electrons": "46 σ, 48 π, 16 δ", "spin": 0, "S²": 0.2, "highest_filled_level_eV": -2.4, "next_configuration_eV": 0.48, "starts_tried": 12}]}, "convergence_with_the_basis": [{"distance_Å": 0.5, "r²SCAN_eV": {"double_zeta": 3909.9, "triple_zeta": 3842.0, "quadruple_zeta": 3810.6}, "triple_over_quadruple_in_%": 0.8}, {"distance_Å": 1.1, "r²SCAN_eV": {"double_zeta": 259.6, "triple_zeta": 251.9, "quadruple_zeta": 250.0}, "triple_over_quadruple_in_%": 0.8}, {"distance_Å": 1.8, "r²SCAN_eV": {"double_zeta": 29.94, "triple_zeta": 29.83, "quadruple_zeta": 29.69}, "triple_over_quadruple_in_%": 0.5}, {"distance_Å": 2.6, "r²SCAN_eV": {"double_zeta": 3.004, "triple_zeta": 2.908, "quadruple_zeta": 2.887}, "triple_over_quadruple_in_%": 0.7}], "against_VASP": {"about": "How close VASP's PAW files can come. These are other runs than those above: r²SCAN without spin and with Fermi smearing of 0.3 eV, for the pair and its atoms, so that both codes treat spin and occupations alike. The values are free energies. VASP had its PBE-made files, a cubic box of 11 Å and the stated cutoff. Its error is against PySCF with all electrons, and includes those of its frozen cores, its overlapping spheres, its cutoff and its box, and that of PySCF's basis. The box's reached 3.5% in tests with Cs, at 3 eV. VASP's error is given as a percentage only where the all-electron repulsion is over 3 eV. A null is a run that didn't converge or finish, as VASP's may not where its spheres overlap far.", "values": [{"distance_Å": 1.1, "all_electrons_eV": 251.9, "VASP_eV": {"Cs_sv at 400 eV": 255.2, "Cs_sv_GW at 900 eV": 242.8}, "error_in_%": {"Cs_sv at 400 eV": 1.3, "Cs_sv_GW at 900 eV": -3.6}}, {"distance_Å": 1.2, "all_electrons_eV": 180.8, "VASP_eV": {"Cs_sv at 400 eV": 190.4, "Cs_sv_GW at 900 eV": 183.5}, "error_in_%": {"Cs_sv at 400 eV": 5.3, "Cs_sv_GW at 900 eV": 1.5}}, {"distance_Å": 1.3, "all_electrons_eV": 132.2, "VASP_eV": {"Cs_sv at 400 eV": 142.0, "Cs_sv_GW at 900 eV": 137.4}, "error_in_%": {"Cs_sv at 400 eV": 7.4, "Cs_sv_GW at 900 eV": 4.0}}, {"distance_Å": 1.4, "all_electrons_eV": 97.85, "VASP_eV": {"Cs_sv at 400 eV": 106.1, "Cs_sv_GW at 900 eV": 102.7}, "error_in_%": {"Cs_sv at 400 eV": 8.5, "Cs_sv_GW at 900 eV": 4.9}}, {"distance_Å": 1.5, "all_electrons_eV": 73.13, "VASP_eV": {"Cs_sv at 400 eV": 79.59, "Cs_sv_GW at 900 eV": 77.11}, "error_in_%": {"Cs_sv at 400 eV": 8.8, "Cs_sv_GW at 900 eV": 5.4}}, {"distance_Å": 1.6, "all_electrons_eV": 54.65, "VASP_eV": {"Cs_sv at 400 eV": 59.41, "Cs_sv_GW at 900 eV": 57.8}, "error_in_%": {"Cs_sv at 400 eV": 8.7, "Cs_sv_GW at 900 eV": 5.8}}, {"distance_Å": 1.8, "all_electrons_eV": 29.98, "VASP_eV": {"Cs_sv at 400 eV": 32.4, "Cs_sv_GW at 900 eV": 31.18}, "error_in_%": {"Cs_sv at 400 eV": 8.1, "Cs_sv_GW at 900 eV": 4.0}}, {"distance_Å": 2.0, "all_electrons_eV": 16.61, "VASP_eV": {"Cs_sv at 400 eV": 17.76, "Cs_sv_GW at 900 eV": 16.93}, "error_in_%": {"Cs_sv at 400 eV": 6.9, "Cs_sv_GW at 900 eV": 1.9}}, {"distance_Å": 2.2, "all_electrons_eV": 9.323, "VASP_eV": {"Cs_sv at 400 eV": 9.891, "Cs_sv_GW at 900 eV": 9.464}, "error_in_%": {"Cs_sv at 400 eV": 6.1, "Cs_sv_GW at 900 eV": 1.5}}, {"distance_Å": 2.4, "all_electrons_eV": 5.289, "VASP_eV": {"Cs_sv at 400 eV": 5.592, "Cs_sv_GW at 900 eV": 5.404}, "error_in_%": {"Cs_sv at 400 eV": 5.7, "Cs_sv_GW at 900 eV": 2.2}}]}, "run_times": ["a free atom's levels in PySCF, in r²SCAN and then Hartree–Fock, to choose its frozen core (1 atoms): 6 s on 16 vCPUs (AMD EPYC).", "all-electron runs of a free atom in PySCF: a search of its configurations in r²SCAN, and then LDA, PBE0, ωB97M-V, Hartree–Fock, MP2 and CCSD(T) (1 atoms): 43 s on 16 vCPUs (AMD EPYC).", "all-electron runs of the pair at each distance in PySCF: a search of its configurations in r²SCAN, and then LDA, PBE0, ωB97M-V, Hartree–Fock, MP2 and CCSD(T) (2 atoms): 7,090 s on 32 vCPUs (AMD EPYC).", "a search of the pair's configurations, in all-electron Hartree–Fock in PySCF (2 atoms): 2,633 s on 32 vCPUs (AMD EPYC).", "all-electron r²SCAN single points without spin in PySCF, of the pair and its atoms (2 atoms): 248 s on 16 vCPUs (AMD EPYC)."]}